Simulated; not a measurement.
{"formula": "La2Pt15Au2", "space_group": "R-3m", "property": "orbital make-up of the electronic states", "method": {"name": "r²SCAN, with Löwdin's projections of the states", "program": "our DFT code", "known_error": "In our tests on 61 crystals, our DFT code and VASP agreed within 0.05 eV on a centre and 1 point on a share nine times in ten, but another choice of orbitals often changes a share by 10 to 60% of itself, and typically moves a centre by 0.1 eV, or by 0.3 for an early metal's d and 0.7 for a metal's p."}, "notes": ["Our DFT code projects the states on free atoms' orbitals, made orthogonal by Löwdin's method, and our own script averages over energy, so counts and shares are approximate.", "A shell's centre is the mean energy of the middle 80% of its filled states, over all its element's atoms, and its marks are the means around their 10% and 90% points. Its count includes its share of the bonds, so a formally empty shell has one too.", "Energies are from the Fermi level, and states are counted down to −12 eV, or −17 for La 5d. A shell may have gaps between its marks, so its centre is a mean and needn't be a level. Weight in a distant band can pull a mark far out, and the centre too.", "Densities of states are of both spins, and are converged to about 5%, except beside narrow peaks and in dips. Those at the Fermi level are averaged over about 0.1 eV, so beside a steep edge they take in its tail.", "The rest of the states lies in shells that aren't named, such as most elements' outer s, or in no orbital, as between the atoms. Most metals' empty p shells aren't projected on, so their neighbours' counts and shares take in part of that weight.", "The d shell of La is wide enough to take in part of the neighbours' states, so its weight in the filled states and at the Fermi level can be too high.", "The f shell of La is empty in the free atom, so its count is mixed in from other states, and its weight in the filled states and at the Fermi level depends much on the projection.", "These states are calculated without spin–orbit coupling, which would split Au 5d and Pt 5d."], "values": {"filled_shells": {"La 5d": {"electrons_per_atom": 2.0, "centre_eV": -3.36, "lower_mark_eV": -6.2, "upper_mark_eV": -0.9}, "La 4f": {"electrons_per_atom": 0.2, "centre_eV": -2.19, "lower_mark_eV": -5.0, "upper_mark_eV": -0.5}, "Pt 5d": {"electrons_per_atom": 8.9, "centre_eV": -3.26, "lower_mark_eV": -5.8, "upper_mark_eV": -0.9}, "Au 5d": {"electrons_per_atom": 9.7, "centre_eV": -4.14, "lower_mark_eV": -5.9, "upper_mark_eV": -1.8}}, "states_at_the_fermi_level_per_eV_per_atom": 0.71, "mean_states_per_eV_per_atom_in_ranges_from_the_fermi_level": {"−1.5 to 0 eV": 1.18, "−0.3 to 0 eV": 0.69, "0 to 0.3 eV": 0.69, "0 to 1.5 eV": 0.45}, "shares_at_the_fermi_level_percent": {"Pt 5d": 78, "La 5d": 3, "Au 5d": 2, "La 4f": 1, "the rest": 15}, "states_at_the_fermi_level_per_eV_per_atom_of_its_element": {"La 5d": 0.21, "La 4f": 0.051, "Pt 5d": 0.71, "Au 5d": 0.16}}, "structure": {"cell": {"a": 9.354, "c": 13.302}, "sites": [["La", "6c", 0, 0, 0.3431], ["Pt", "9d", 0.5, 0, 0.5], ["Pt", "18f", 0.3129, 0, 0], ["Pt", "18h", 0.1643, 0.8357, 0.4915], ["Au", "6c", 0, 0, 0.1035]], "relaxed_in": "r²SCAN", "starting_structure": "a calculated one from the Alexandria database"}, "ground_state": {"method": "r²SCAN", "program": "our DFT code", "energy_above_hull_meV_per_atom": 35, "magnetic_order": "none"}, "notes_on_the_results": {"notes": ["Within 1.5 eV of the Fermi level the density of states, per eV and atom and averaged over about 0.1 eV, is highest (1.84) at −1.35 eV. Within 1.5 eV of the Fermi level it is lowest (0.26) at +1.15 eV."]}, "run_times": {"this_property": ["Our DFT code, r²SCAN single point with density of states (19 atoms, 5×5×5 k-mesh, 10×10×10 k-mesh for the density of states): 87 s on 16 vCPUs (Intel Xeon)."]}}